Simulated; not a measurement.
{"material": "Fm-3m Co₂MnSi(110) on Pnma SrRuO₃(100)", "family": "joints between two conductors", "design": {"substrate": "SrRuO3", "film": "Co2MnSi", "fit": 1}, "method": "One abrupt interface between two stoichiometric slabs in vacuum, at 0 K, with the film strained to the substrate. Indices are on the axes of each space group's standard setting. Each crystal was relaxed beforehand in r²SCAN+rVV10 in VASP. The learned potential PET-MAD ranked its faces and endings, and with D3 chose the arrangement, and but for magnetic metals and some other magnets set the film's thinning and inner displacements and each slab's far face, which DFT holds as they are. r²SCAN+rVV10 in our DFT code (PAW, 480 eV, dipole correction) relaxed up to 6 Å on each side of the interface, and the same atoms of each slab alone, for up to three pairs of endings. The values are those of the pair with the highest work of separation less the cost of its two cuts, which is the potential's less what the bare slabs gain in DFT.", "check_against_measurements": {"summary": "The works were compared with published values for 30 pairs. The 6 pairs of solid elements, whose values rest on estimated surface energies, were 0.27 J/m² off (root mean square), but the 24 of a metal on a carbide, nitride or boride, mostly measured as liquid drops and then raised by 28% (the median by which the solid metals' calculated surface energies exceed their liquids' measured surface tensions), were 1.3 J/m² too high on average, and their differences hardly beat predicting none (1.15 against 1.26 J/m²). The work functions of 41 faces, nearly all of elements, were 0.31 eV off, and 0.11 eV too low on average. Works between other compounds, and the distance, are unchecked. About a fifth of the library was added after this comparison: most of its magnets, ordered alloys and semimetals, every crystal of over 24 atoms, and those with Pr, Nd or a noble gas.", "properties": {"work of separation": {"bar": "missed, with an error in a change of 1.18 J/m², against a bar of 0.45 and 1.44 for predicting no change", "least_change_taken_as_resolved": "1.45 J/m²"}, "contact potential": {"bar": "missed, with an error in a change of 0.41 eV, against a bar of 0.30 and 0.82 for predicting no change", "least_change_taken_as_resolved": "0.45 eV"}}}, "warnings": ["Nothing tests how far the two crystals would react in time, or whether this interface could be grown. Other faces, endings or oxygen contents can give very different values."], "substrate": {"formula": "SrRuO3", "space_group": "Pnma", "lattice_lengths_A": [5.531, 7.848, 5.568], "face": "(100)", "cells_in_the_ending": 1, "outer_planes_before_relaxing": "O₂, Sr₂Ru₂O₂ at 1.2 Å, O₂ at 2.4 Å, O₂ at 2.8 Å", "on_the_relaxed_bare_face": "each element's outermost atom lies at a depth of 0.0 Å for O, 1.0 Å for Sr and 1.0 Å for Ru", "bare_work_function_eV": 4.93}, "film": {"formula": "Co2MnSi", "space_group": "Fm-3m", "lattice_lengths_A": [5.573, 5.573, 5.573], "face": "(110)", "cells_in_the_ending": 1, "outer_planes_before_relaxing": "Co₂MnSi, Co₂MnSi at 2.0 Å", "on_the_relaxed_bare_face": "each element's outermost atom lies at a depth of 0.0 Å for Mn, 0.1 Å for Co and 0.2 Å for Si", "note": "The lattice lengths are the unstrained crystal's, and the bare levels the strained film's.", "bare_work_function_eV": 4.79}, "fit": "2 cells of Co₂MnSi(110) on 1 of SrRuO₃(100), with [001] along [001], in 43.7 Å² and 98 atoms; the film is strained by −0.1% and −0.4% in the plane and +0.3% along its normal", "values": {"work_of_separation_J_per_m2": 2.22, "shortest_distance_across_A": 1.91, "contact_potential_eV": -0.14}, "standard_errors": {}, "definitions": {"work_of_separation_J_per_m2": "The energy to part the interface into two relaxed slabs, with the film still strained.", "shortest_distance_across_A": "The shortest distance between an atom of the substrate and one of the film.", "contact_potential_eV": "The film's work function less the substrate's, on the bare faces that join."}, "search": ["the learned potential PET-MAD, with D3's dispersion, relaxed 30 placings of 3 pairs of endings, and has a work of separation of 2.58 J/m² for this one", "SrRuO₃ ends, before relaxing and in one cell of its face, in O₂, Sr₂Ru₂O₂ at 1.2 Å, O₂ at 2.4 Å, O₂ at 2.8 Å", "Co₂MnSi ends, before relaxing and in one cell of its face, in Co₂MnSi, Co₂MnSi at 2.0 Å", "the potential has no spin, and was given Ni in place of Co", "in the search, ferromagnetic SrRuO₃ kept its bulk's structure throughout", "in the search, ferromagnetic Co₂MnSi kept its bulk's structure throughout"], "other_endings": ["in the same DFT with SrRuO₃ ending in SrRu₂O₂, O₂ at 1.2 Å, O₂ at 1.6 Å, Sr₂Ru₂O₂ at 2.8 Å (the cut goes through a plane of Sr₂Ru₂O₂, and leaves it partly filled, with SrRu₂O₂), which ranks 0.32 J/m² behind: contact potential +1.50 eV and work of separation 2.42 J/m², with a bare work function of 3.29 eV for SrRuO₃ and Co–O nearest across (its joined cell's furthest atom, of Ru, moved 0.33 Å)", "1 more pair of endings gave no result in DFT"], "bonding": "shortest distance across 1.91 Å (Co–O, the film's atom first); contacts within 1.17 times their covalent radii and 0.7 Å of both atoms' shortest: Co–O 6.9 per nm² at 1.91–2.13 Å, Mn–O 6.9 per nm² at 1.99–2.11 Å, Co–Ru 4.6 per nm² at 2.43–2.65 Å, Mn–Ru 2.3 per nm² at 2.70 Å, Si–Sr 4.6 per nm² at 3.28–3.31 Å", "structure": {"cell_A": [[5.568, 0.0, 0.0], [0.0, 7.848, 0.0], [0.0, 0.0, 38.4]], "symbols": "O O Sr O Ru Ru O Sr O O O O Sr O Ru Ru O Sr O O O O Sr O Ru Ru O Sr O O O O Sr O Ru Ru O Sr O O O O Sr O Ru Ru O Sr O O Co Co Mn Si Co Co Mn Si Co Co Mn Si Co Co Mn Si Co Co Mn Si Co Co Mn Si Co Co Mn Si Co Co Mn Si Co Co Mn Si Co Co Mn Si Co Co Mn Si Co Co Mn Si", "substrate_atoms": 50, "positions_from_the_learned_potential_A": [[1.23, 4.15, 6.73], [1.23, 7.62, 6.73], [5.55, 1.96, 7.83], [3.09, 5.89, 7.93], [2.78, 0.0, 7.95], [2.78, 3.92, 7.95], [2.48, 1.96, 7.97], [0.02, 5.89, 8.08], [4.34, 3.7, 9.17], [4.34, 0.23, 9.17], [1.55, 4.15, 9.5], [1.55, 7.62, 9.5], [2.8, 1.96, 10.6], [5.26, 5.89, 10.7], [0.0, 0.0, 10.72], [0.0, 3.92, 10.72], [0.31, 1.96, 10.74], [2.77, 5.89, 10.84], [4.01, 3.7, 11.94], [4.01, 0.23, 11.94], [1.23, 4.15, 12.26], [1.23, 7.62, 12.26], [5.55, 1.96, 13.36], [3.09, 5.89, 13.47], [2.78, 0.0, 13.49], [2.78, 3.92, 13.49], [2.48, 1.96, 13.51], [0.02, 5.89, 13.61], [4.34, 3.7, 14.71], [4.34, 0.23, 14.71], [1.55, 4.15, 15.03], [1.55, 7.62, 15.03], [2.8, 1.96, 16.13], [5.26, 5.89, 16.23], [0.0, 0.0, 16.25], [0.0, 3.92, 16.25], [0.31, 1.96, 16.27], [2.77, 5.89, 16.37], [4.01, 3.7, 17.47], [4.01, 0.23, 17.47], [1.23, 4.15, 17.8], [1.23, 7.62, 17.8], [5.55, 1.96, 18.89], [3.09, 5.89, 19.0], [2.78, 0.0, 19.02], [2.78, 3.92, 19.02], [2.48, 1.96, 19.04], [0.02, 5.89, 19.14], [4.34, 3.7, 20.24], [4.34, 0.23, 20.24], [2.32, 4.59, 31.67], [5.11, 4.59, 31.67], [0.93, 6.55, 31.67], [3.71, 6.55, 31.67], [5.11, 6.55, 29.69], [2.32, 6.55, 29.69], [3.71, 4.59, 29.69], [0.93, 4.59, 29.69], [2.32, 4.59, 27.72], [5.11, 4.59, 27.72], [0.93, 6.55, 27.72], [3.71, 6.55, 27.72], [5.11, 6.55, 25.74], [2.32, 6.55, 25.74], [3.71, 4.59, 25.74], [0.93, 4.59, 25.74], [2.32, 4.59, 23.76], [5.11, 4.59, 23.76], [0.93, 6.55, 23.76], [3.71, 6.55, 23.76], [5.11, 6.55, 21.79], [2.32, 6.55, 21.79], [3.71, 4.59, 21.79], [0.93, 4.59, 21.79], [2.32, 0.66, 31.67], [5.11, 0.66, 31.67], [0.93, 2.63, 31.67], [3.71, 2.63, 31.67], [5.11, 2.63, 29.69], [2.32, 2.63, 29.69], [3.71, 0.66, 29.69], [0.93, 0.66, 29.69], [2.32, 0.66, 27.72], [5.11, 0.66, 27.72], [0.93, 2.63, 27.72], [3.71, 2.63, 27.72], [5.11, 2.63, 25.74], [2.32, 2.63, 25.74], [3.71, 0.66, 25.74], [0.93, 0.66, 25.74], [2.32, 0.66, 23.76], [5.11, 0.66, 23.76], [0.93, 2.63, 23.76], [3.71, 2.63, 23.76], [5.11, 2.63, 21.79], [2.32, 2.63, 21.79], [3.71, 0.66, 21.79], [0.93, 0.66, 21.79]], "relaxed_positions_A": [[1.23, 4.15, 6.73], [1.23, 7.62, 6.73], [5.55, 1.96, 7.83], [3.09, 5.89, 7.93], [2.78, 0.0, 7.95], [2.78, 3.92, 7.95], [2.48, 1.96, 7.97], [0.02, 5.89, 8.08], [4.34, 3.7, 9.17], [4.34, 0.23, 9.17], [1.55, 4.15, 9.5], [1.55, 7.62, 9.5], [2.8, 1.96, 10.6], [5.26, 5.89, 10.7], [0.0, 0.0, 10.72], [0.0, 3.92, 10.72], [0.31, 1.96, 10.74], [2.77, 5.89, 10.84], [4.01, 3.7, 11.94], [4.01, 0.23, 11.94], [1.23, 4.15, 12.26], [1.23, 7.62, 12.26], [5.55, 1.96, 13.36], [3.09, 5.89, 13.47], [2.78, 0.0, 13.49], [2.78, 3.92, 13.49], [2.48, 1.96, 13.51], [0.02, 5.89, 13.61], [4.36, 3.75, 14.67], [4.39, 0.17, 14.67], [1.57, 4.12, 15.05], [1.58, 7.65, 15.05], [2.78, 1.94, 16.11], [5.37, 5.89, 16.29], [-0.01, 0.04, 16.26], [-0.01, 3.9, 16.28], [0.26, 1.97, 16.16], [2.82, 5.89, 16.28], [3.94, 3.65, 17.43], [4.05, 0.24, 17.4], [1.15, 3.92, 17.93], [1.21, 7.91, 17.92], [5.39, 1.97, 18.82], [2.92, 5.88, 18.72], [2.63, -0.12, 19.32], [2.72, 3.95, 19.14], [2.56, 1.99, 19.82], [-0.1, 5.93, 18.81], [4.42, 4.03, 20.13], [4.43, -0.02, 20.11], [2.1, 5.11, 31.57], [4.89, 5.11, 31.57], [0.71, 7.07, 31.57], [3.5, 7.07, 31.57], [4.89, 7.07, 29.59], [2.1, 7.07, 29.59], [3.5, 5.11, 29.59], [0.71, 5.11, 29.59], [2.1, 5.11, 27.62], [4.89, 5.11, 27.62], [0.71, 7.07, 27.62], [3.5, 7.07, 27.62], [4.88, 7.07, 25.64], [2.11, 7.07, 25.64], [3.5, 5.11, 25.65], [0.7, 5.11, 25.64], [2.14, 5.11, 23.67], [4.85, 5.11, 23.66], [0.71, 7.06, 23.69], [3.47, 7.06, 23.63], [4.91, 7.04, 21.78], [1.95, 7.13, 21.57], [3.44, 5.07, 21.51], [0.75, 5.1, 21.87], [2.1, 1.18, 31.57], [4.89, 1.18, 31.57], [0.71, 3.14, 31.57], [3.5, 3.14, 31.57], [4.89, 3.14, 29.59], [2.1, 3.14, 29.59], [3.5, 1.18, 29.59], [0.71, 1.18, 29.59], [2.1, 1.18, 27.62], [4.89, 1.18, 27.62], [0.71, 3.14, 27.62], [3.5, 3.14, 27.62], [4.89, 3.14, 25.63], [2.11, 3.15, 25.64], [3.49, 1.18, 25.67], [0.71, 1.18, 25.65], [2.14, 1.18, 23.67], [4.83, 1.18, 23.71], [0.72, 3.15, 23.68], [3.47, 3.14, 23.62], [4.91, 3.13, 21.77], [2.01, 3.11, 21.56], [3.51, 1.17, 21.52], [0.66, 1.2, 21.93]], "largest_force_eV_per_A": 0.053}, "run_times": ["structure search with the learned potential PET-MAD and D3 (98 atoms): 173 s on 16 vCPUs (AMD EPYC).", "r²SCAN+rVV10 relaxation of a slab in our DFT code, 10 runs (48 to 98 atoms): 125 to 3,648 s each on 16 vCPUs (AMD EPYC, Intel Xeon).", "r²SCAN+rVV10 single point of a slab in our DFT code (98 atoms): 5,923 s on 16 vCPUs (AMD EPYC).", "r²SCAN+rVV10 single point of a slab in our DFT code, 5 runs (48 to 98 atoms): 85 to 400 s each on 16 vCPUs (AMD EPYC).", "r²SCAN+rVV10 relaxation of a slab in our DFT code (98 atoms): 3,719 s on 16 vCPUs (AMD EPYC).", "a step, with no result: 5,882 s on 16 vCPUs (Intel Xeon)."]}